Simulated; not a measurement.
{"formula": "VPd15Sn4", "space_group": "P4/mmm", "property": "electric field gradients and quadrupole couplings", "method": {"name": "r²SCAN", "program": "our DFT code", "known_error": "In our tests on 74 crystals, none a known magnet or with a U, 83 quadrupole couplings lay typically 10% from the measured ones, but small ones can be far off, and in four salts with nearly degenerate d orbitals Fe's Mössbauer splittings were mostly 1.6 to 3 times too large."}, "notes": ["The gradients are for atoms at rest. Vzz is the tensor's principal value of largest size. A coupling is the size of eQVzz/h, for the isotope's tabulated quadrupole moment Q (Stone, IAEA, INDC(NDS)-0833, 2021). A site's number counts its element's sites in the structure's order.", "Spin–orbit coupling is left out, which can move the gradients at and beside Sn. In our tests it moved some heavy elements' by next to nothing, and Bi's in Bi₂Se₃ by over half.", "The gradients are those of the magnetic state, whose order, uneven filling of the orbitals or slight distortion can give a site a gradient or an asymmetry that the structure's symmetry forbids. Where it makes a site's atoms differ, the largest is given. An NQR line leaves out the hyperfine field of that order, which would split it.", "The remaining notes are on the crystal's structure and ground state.", "r²SCAN can give a metal moments that are too large, or that the real one lacks, and can choose the wrong order."], "caution": "Some of these results are doubtful; see the notes after them.", "structure": {"cell": {"a": 3.98, "c": 19.863}, "sites": [["V", "1a", 0, 0, 0], ["Pd", "1c", 0.5, 0.5, 0], ["Pd", "2e", 0, 0.5, 0.5], ["Pd", "2h", 0.5, 0.5, 0.1958], ["Pd", "2h", 0.5, 0.5, 0.3984], ["Pd", "4i", 0, 0.5, 0.0943], ["Pd", "4i", 0, 0.5, 0.2972], ["Sn", "2g", 0, 0, 0.1968], ["Sn", "2g", 0, 0, 0.399]], "relaxed_in": "r²SCAN", "starting_structure": "a calculated one from the Alexandria database"}, "values": {"sites": {"V": {"Vzz_1e21_V_per_m2": -2.24, "asymmetry": 0.0, "Vzz_axis": "along c", "isotope": "51V", "quadrupole_coupling_size_MHz": 2.81, "highest_NQR_line_MHz": 0.603}, "Pd1": {"Vzz_1e21_V_per_m2": -7.49, "asymmetry": 0.0, "isotope": "105Pd", "quadrupole_coupling_size_MHz": 120, "highest_NQR_line_MHz": 35.9}, "Pd2": {"Vzz_1e21_V_per_m2": -8.26, "asymmetry": 0.06, "isotope": "105Pd", "quadrupole_coupling_size_MHz": 132, "highest_NQR_line_MHz": 39.5}, "Pd3": {"Vzz_1e21_V_per_m2": -8.17, "asymmetry": 0.0, "isotope": "105Pd", "quadrupole_coupling_size_MHz": 130, "highest_NQR_line_MHz": 39.1}, "Pd4": {"Vzz_1e21_V_per_m2": -8.18, "asymmetry": 0.0, "isotope": "105Pd", "quadrupole_coupling_size_MHz": 131, "highest_NQR_line_MHz": 39.2}, "Pd5": {"Vzz_1e21_V_per_m2": -7.5, "asymmetry": 0.14, "isotope": "105Pd", "quadrupole_coupling_size_MHz": 120, "highest_NQR_line_MHz": 35.7}, "Pd6": {"Vzz_1e21_V_per_m2": -8.78, "asymmetry": 0.05, "isotope": "105Pd", "quadrupole_coupling_size_MHz": 140, "highest_NQR_line_MHz": 42.0}, "Sn1": {"Vzz_1e21_V_per_m2": 0.52, "asymmetry": 0.0}, "Sn2": {"Vzz_1e21_V_per_m2": null}}}, "ground_state": {"method": "r²SCAN", "program": "our DFT code", "energy_above_hull_meV_per_atom": 1, "magnetic_order": "antiferromagnetic"}, "notes_on_the_results": {"notes": ["In 10²¹ V/m², Vzz comes out as +0.03 (asymmetry 0.00) at Sn2. That isn't given as a value, since it changes much with the k-points.", "At V, a coarser mesh of k-points changes the gradient by 14%.", "By Löwdin's projections, V's d orbitals hold 3.64 electrons, and dxy + dx²−y² − (dxz + dyz)/2 − dz² is −0.14, with z along the axis of Vzz. These counts move charge from anions to cations, so they compare only between sites with like neighbours, and to about 0.03 electron. A positive imbalance makes Vzz more positive, but uneven p orbitals, which aren't counted, often outweigh it.", "The gradient at Pd1, Pd2, Pd3, Pd4, Pd5 and Pd6 is what is left of large parts that cancel. In our repeats of gradients over 0.3 × 10²¹ V/m² that passed our other checks, our DFT code's and VASP's sizes differed by over a quarter at 3 of 36 sites of Pd and 12 of 55 of Pt.", "At Pd1, Pd2, Pd3, Pd4, Pd5, Pd6 and Sn1, a coarser mesh of k-points may change the gradient by up to a quarter, or by 0.04 × 10²¹ V/m² where it is small."]}, "run_times": {"this_property": ["Our DFT code, r²SCAN single point with electric field gradients, 2 runs (40 atoms, spin-polarised): 3.2 min (128 k-points) and 4.5 min (243 k-points) on 16 vCPUs (AMD EPYC).", "Our DFT code, r²SCAN single point (40 atoms, 392 k-points, spin-polarised): 9.9 min on 16 vCPUs (AMD EPYC).", "Together these used 4.7 vCPU-hours."]}}